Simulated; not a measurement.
{"material": "amorphous Ta₆₄Zr₂₀Ti₁₆ oxide", "family": "amorphous high-κ oxides", "design": {"base": "Ta", "second": "Zr", "second_percent": 20, "third": "Ti", "third_percent": 16, "fourth": null, "fourth_percent": 0, "nitrogen": 0}, "nominal_atomic_percent": {"O": 69.88, "Ta": 19.28, "Ti": 4.82, "Zr": 6.02}, "method": "One cell of this glass, which learned potentials quenched from the melt and DFT then relaxed. One cell's values scatter about the glass's. Springs kept the hot anions from pairing. So fast a quench leaves more disorder than a real glass has, and the composition may really crystallise or unmix. VASP then calculated the cells in r²SCAN+rVV10 at one k-point, without spin. A cell counts as relaxed if no force is over 0.15 eV/Å. A learned potential proposes how the ions follow a strain or a field, and directions in which it slides are pinned. That can leave one cell's modulus a fifth too high. The moduli are Voigt's averages, an upper bound. Neighbours are counted within 1.32 times the cation's usual distance to its three nearest anions, and their means are over the cations. The mean bond length averages each kind of bond's median. The formation energy is from the elements' crystals and molecules, whose runs had their own cutoff and k-meshes, with no correction. The electrons' responses are plain r²SCAN's. The spectrum is of independent electrons on a finer mesh, with the empty bands raised by HSE06's shift. Tauc's line is fitted where α is 30,000 to 200,000 per cm, and no gap is given where it ends well below the cells' lowest transitions. The index is at 633 nm, from ε∞ in a finite field, with that spectrum's dispersion.", "check_against_measurements": {"summary": "Against measurements on dense films and bulk glasses of oxides and oxynitrides, this method's mean error, and its root-mean-square error in a change, were: density 1% low and 5% (45 cases); Young's modulus 18% low and 21% (29 cases); index 1% high and 3% (34 cases); dielectric constant κ 3% low and 37% (76 cases); Tauc gap 13% low and 23% (31 cases, and 1 with no value). Over amorphous materials of all sorts, they were 1% high and 2% for 50 bond lengths, and 1% high and 13% for 53 coordination numbers. No formation energy or thermal conductivity was compared.", "properties": {"density": {"bar": "met", "least_change_taken_as_resolved": "12%"}, "Young's modulus": {"bar": "missed, with an error in a change of 21% (23% among films), against a bar of 11% and 64% for predicting no change", "least_change_taken_as_resolved": "26%"}, "refractive index": {"bar": "missed, with an error in a change of 4.1% among films, against a bar of 3.5% and 19% for predicting no change", "least_change_taken_as_resolved": "7%"}, "dielectric constant κ": {"bar": "missed, with an error in a change of 37% (45% among films), against a bar of 15% and 90% for predicting no change", "least_change_taken_as_resolved": "57%"}, "Tauc gap": {"bar": "missed, with an error in a change of 23%, against a bar of 9% and 39% for predicting no change", "least_change_taken_as_resolved": "26%"}, "mean bond length": {"bar": "missed, with an error in a change of 2.7% among films, against a bar of 2% and 22% for predicting no change", "least_change_taken_as_resolved": "4%"}, "mean coordination number": {"bar": "missed, with an error in a change of 13% (15% among films), against a bar of 10% and 69% for predicting no change", "least_change_taken_as_resolved": "17%"}}}, "atoms_in_the_cell": {"O": 72, "Ta": 20, "Ti": 4, "Zr": 7}, "density_g_per_cm3": 6.836, "youngs_modulus_gpa": 101.853, "mean_coordination": 5.903, "mean_bond_length_angstrom": 2.013, "formation_energy_ev_per_atom": -3.195, "bulk_modulus_gpa": 84.324, "shear_modulus_gpa": 39.214, "failures": [], "structure_from_the_learned_potential": {"cubic_cell_side_angstrom": 11.065, "positions_angstrom": {"O": [[10.828, 0.007, 5.062], [4.769, 8.232, 6.415], [3.347, 2.613, 2.726], [4.94, 5.714, 6.535], [2.346, 1.667, 6.084], [4.717, 4.959, 3.105], [0.028, 2.397, 4.31], [7.594, 3.885, 8.905], [1.372, 6.814, 10.427], [5.499, 5.385, 9.489], [7.826, 8.178, 5.697], [0.126, 10.721, 2.317], [3.529, 7.142, 8.663], [3.305, 1.598, 8.778], [4.971, 10.545, 4.416], [8.284, 6.264, 10.09], [2.966, 7.116, 4.933], [0.716, 2.44, 8.213], [10.932, 4.431, 10.028], [6.899, 5.759, 4.506], [7.206, 3.278, 2.99], [7.39, 9.396, 10.844], [4.215, 7.659, 11.039], [6.829, 1.359, 8.859], [6.369, 6.161, 1.153], [5.982, 3.232, 10.852], [3.676, 4.776, 0.424], [9.932, 4.226, 3.021], [1.203, 8.94, 4.301], [10.144, 5.929, 1.09], [5.087, 0.363, 7.035], [4.908, 3.341, 7.998], [2.473, 10.235, 0.716], [3.336, 8.681, 2.972], [5.847, 8.99, 1.856], [5.412, 0.742, 2.059], [5.438, 7.759, 4.043], [9.872, 1.371, 7.166], [8.721, 10.673, 8.586], [9.201, 8.545, 3.185], [7.357, 6.252, 7.246], [7.519, 0.836, 0.473], [1.111, 1.034, 10.154], [9.509, 2.036, 9.89], [2.897, 10.032, 5.97], [10.666, 5.845, 8.046], [2.602, 0.224, 3.433], [1.269, 3.873, 1.4], [6.88, 3.681, 6.015], [3.154, 10.134, 8.802], [10.198, 8.746, 6.2], [2.085, 5.233, 6.96], [10.514, 10.448, 10.234], [7.67, 10.821, 6.018], [3.569, 1.927, 0.162], [0.95, 11.023, 7.407], [2.473, 4.561, 9.302], [0.207, 3.732, 6.272], [8.312, 3.859, 0.33], [1.801, 4.914, 3.857], [4.849, 10.499, 10.619], [0.038, 6.543, 3.577], [9.779, 5.69, 5.505], [6.294, 9.304, 8.399], [0.937, 8.162, 1.963], [2.873, 6.412, 2.056], [5.077, 2.366, 4.654], [9.887, 8.227, 0.309], [9.595, 8.009, 8.759], [10.047, 1.972, 1.576], [1.621, 7.973, 6.997], [8.647, 0.272, 3.503]], "Ta": [[2.883, 4.334, 2.223], [3.191, 6.663, 6.77], [6.348, 4.437, 7.611], [0.825, 4.338, 8.253], [6.292, 7.056, 5.67], [4.334, 1.13, 3.504], [6.13, 3.978, 4.146], [10.257, 1.045, 3.122], [10.964, 4.666, 4.426], [0.95, 9.447, 6.106], [0.357, 1.743, 6.17], [6.177, 10.486, 0.861], [3.25, 0.454, 7.231], [6.893, 10.937, 7.674], [1.837, 9.89, 2.422], [7.607, 2.277, 10.358], [10.567, 0.865, 8.959], [6.949, 5.189, 10.741], [9.057, 9.319, 9.996], [2.83, 0.483, 10.396]], "Ti": [[10.246, 7.565, 2.103], [1.82, 7.07, 3.442], [3.01, 6.26, 10.382], [4.146, 9.029, 4.739]], "Zr": [[4.895, 7.137, 2.084], [10.351, 3.875, 0.97], [10.366, 6.482, 10.136], [8.953, 9.76, 4.819], [4.147, 3.384, 9.857], [4.576, 8.786, 9.335], [9.269, 6.953, 6.899]]}}, "structure_relaxed_by_dft": {"cubic_cell_side_angstrom": 11.081, "positions_angstrom": {"O": [[10.869, 0.005, 5.073], [4.736, 8.243, 6.42], [3.335, 2.602, 2.716], [4.944, 5.733, 6.546], [2.346, 1.663, 6.103], [4.712, 4.938, 3.113], [11.067, 2.413, 4.34], [7.613, 3.883, 8.918], [1.368, 6.832, 10.454], [5.538, 5.43, 9.477], [7.822, 8.189, 5.712], [0.12, 10.735, 2.331], [3.528, 7.153, 8.69], [3.318, 1.606, 8.795], [4.971, 10.56, 4.417], [8.307, 6.27, 10.103], [2.955, 7.094, 4.928], [0.72, 2.442, 8.225], [10.95, 4.44, 10.035], [6.885, 5.782, 4.503], [7.216, 3.271, 3.005], [7.41, 9.425, 10.86], [4.225, 7.669, 11.056], [6.843, 1.347, 8.886], [6.378, 6.171, 1.158], [5.991, 3.259, 10.852], [3.702, 4.783, 0.417], [9.957, 4.242, 3.017], [1.24, 8.96, 4.307], [10.174, 5.937, 1.091], [5.104, 0.364, 7.051], [4.914, 3.355, 8.013], [2.474, 10.245, 0.71], [3.337, 8.684, 2.959], [5.859, 9.006, 1.856], [5.4, 0.745, 2.057], [5.41, 7.779, 4.063], [9.886, 1.38, 7.176], [8.751, 10.685, 8.593], [9.218, 8.54, 3.196], [7.363, 6.257, 7.243], [7.528, 0.857, 0.482], [1.112, 1.041, 10.175], [9.53, 2.034, 9.914], [2.897, 10.052, 5.992], [10.69, 5.856, 8.052], [2.601, 0.215, 3.444], [1.285, 3.9, 1.37], [6.893, 3.698, 6.028], [3.16, 10.155, 8.824], [10.223, 8.739, 6.184], [2.112, 5.238, 6.994], [10.543, 10.453, 10.242], [7.694, 10.841, 6.035], [3.583, 1.92, 0.168], [0.949, 11.032, 7.429], [2.475, 4.569, 9.338], [0.227, 3.76, 6.286], [8.333, 3.869, 0.333], [1.801, 4.909, 3.839], [4.868, 10.515, 10.632], [0.049, 6.562, 3.589], [9.791, 5.711, 5.501], [6.313, 9.304, 8.403], [0.936, 8.169, 1.969], [2.894, 6.419, 2.056], [5.053, 2.383, 4.669], [9.895, 8.232, 0.311], [9.619, 8.017, 8.755], [10.056, 1.977, 1.595], [1.631, 7.989, 7.0], [8.653, 0.245, 3.513]], "Ta": [[2.907, 4.341, 2.218], [3.186, 6.705, 6.789], [6.36, 4.456, 7.632], [0.834, 4.349, 8.26], [6.273, 7.066, 5.685], [4.328, 1.137, 3.509], [6.139, 3.98, 4.162], [10.262, 1.043, 3.144], [10.984, 4.681, 4.429], [0.945, 9.481, 6.105], [0.361, 1.759, 6.189], [6.199, 10.515, 0.868], [3.266, 0.453, 7.252], [6.914, 10.948, 7.694], [1.828, 9.901, 2.421], [7.631, 2.294, 10.375], [10.588, 0.861, 8.975], [6.961, 5.198, 10.757], [9.079, 9.325, 10.003], [2.834, 0.474, 10.407]], "Ti": [[10.26, 7.57, 2.097], [1.83, 7.072, 3.442], [3.007, 6.27, 10.409], [4.111, 9.062, 4.728]], "Zr": [[4.914, 7.168, 2.09], [10.386, 3.879, 0.97], [10.382, 6.49, 10.142], [8.943, 9.75, 4.831], [4.144, 3.371, 9.871], [4.591, 8.793, 9.358], [9.281, 6.96, 6.905]]}}, "run_times": ["melt and quench on the learned potential PET-MAD-S 1.6 (with VASP's single points, to correct its pressure), 6 runs (96 to 103 atoms): 7,077 to 8,104 s each on 4 vCPUs (AMD EPYC).", "r²SCAN+rVV10 relaxation in VASP, 6 runs (96 to 103 atoms): 418 to 3,386 s each on 16 vCPUs (AMD EPYC, Intel Xeon).", "r²SCAN response to a field in VASP, 4 runs (96 to 103 atoms): 2,239 to 3,453 s each on 16 vCPUs (AMD EPYC).", "r²SCAN+rVV10 force constants in VASP, 4 runs (96 to 103 atoms): 568 to 717 s each on 16 vCPUs (AMD EPYC, Intel Xeon).", "r²SCAN+rVV10 elastic constants in VASP, 6 runs (96 to 103 atoms): 928 to 1,637 s each on 16 vCPUs (AMD EPYC, Intel Xeon).", "HSE06 levels in VASP, 4 runs (96 to 103 atoms): 240 to 341 s each on 16 vCPUs (AMD EPYC, Intel Xeon).", "r²SCAN optical spectrum in VASP, 4 runs (96 to 103 atoms): 581 to 1,073 s each on 16 vCPUs (AMD EPYC, Intel Xeon)."]}